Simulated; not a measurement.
{"formula": "CaLa2MgCo", "space_group": "P4/mmm", "property": "magnetic ground state among collinear orders", "method": {"name": "r²SCAN", "program": "dft", "known_error": "On metals of V to Ni other than oxides and halides in our tests, it told rightly whether a magnet has a net moment or is an antiferromagnet in 82 of 96, made strong magnets' net moments 14% too large on average, and gave moments to 13 of 22 that have no magnetic order. Its competing phases and elements may have used any of our builds. Put on one zero, their energies agreed within 0.13 meV per atom in nine of ten, but about one magnetic run in fifty ended in another state."}, "notes": ["r²SCAN puts the magnetic metals Cr, Fe and Co too low in energy beside many of their compounds, so one that has been made can seem unstable, most of all where that element is among its competing phases."], "structure": {"cell": {"a": 5.195, "c": 5.807}, "sites": [["Ca", "1a", 0, 0, 0], ["La", "2e", 0, 0.5, 0.5], ["Mg", "1c", 0.5, 0.5, 0], ["Co", "1b", 0, 0, 0.5]], "relaxed_in": "r²SCAN", "starting_structure": "a calculated one from the Alexandria database"}, "values": {"magnetic_order": "none", "kind_of_order_is_decided_in_this_method": true, "net_moment_μB_per_formula_unit": 0.0}, "ground_state": {"method": "r²SCAN", "program": "dft", "energy_above_hull_meV_per_atom": 78}, "notes_on_the_results": {"notes": ["No lower state came from starting with parallel or opposed spins."]}}